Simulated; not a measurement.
{"film": "amorphous Ga–Zn oxide (Ga:Zn = 1:1)", "defect": "one added H", "method": "Plane-wave PAW DFT in VASP 6.6.1, with the potentials In_d, Ga_d_GW, Zn, O and H, at 450 eV, in a periodic amorphous cell of about 72 metal atoms, made self-consistent at the one k-point (¼, ¼, ¼). Each run begins with a rough one in PBEsol, which in a charged cell gives a BRMIX warning, as it starts from neutral atoms. Every run is a single point at a structure that r²SCAN relaxed in our DFT code, in a cell that a learned potential had quenched. A defect's structure is a minimum from a search about one site. It needn't be the lowest there, nor its charge the stable one. The cell has one defect for about 100 O, and a uniform background cancels any charge. Its O are matched to the perfect film's by the least movement, which also names any vacant site, and a distance from the defect is from the nearest of that site and its H. The O K edge is the absorption of X-rays by one O's 1s electron, in the dipole approximation, as the mean of three polarisations. The cell is made self-consistent, without spin, with a whole 1s electron or half of one taken from that O and from the cell, in the meta-GGA r²SCAN or LAK. With that density held, the empty levels are found at four special k-points. A line's energy is its level, plus the cost in total energy of the whole hole in the same functional, plus one constant for each method, which puts crystalline ZnO's highest peak at 537.6 eV, the median of seven published spectra, which span 1.1 eV. Lines are Gaussians, 1 eV wide at half height, and there are no vibrations or excitations of a second electron. Everything is for 528 to 548 eV. The edge is where the cross-section first reaches 0.25 Mb, the mean energy is weighted by it, and a peak is a maximum that stands out by 3% of the highest. An initial-state shift is the depth of r²SCAN's 1s level with no hole, less the mean in the perfect cell. For that, the levels of the half of the atoms that lie furthest from the defect are aligned with the perfect cell's. The O is the hydroxyl's, or at a vacancy the one within 4 Å whose level the vacancy changes most, up or down. It's compared with the O at the same site of the perfect film. A film's spectrum would be the mean over all its O. The initial-state shifts aren't corrected for the charged defect's periodic images or background. In, Ga and Zn count as bonded to O within 2.65, 2.35 and 2.5 Å, and to H within 2.45, 2.2 and 2.25, and H to O within 1.3.", "film's_making": "The film is modelled by 8 cubic, periodic and stoichiometric cells of 162 atoms, with no surface and no hydrogen of their own. A learned potential cooled each from a melt, at 10 K/ps from 1,900 to 700 K, at no pressure. r²SCAN relaxed the cells to zero pressure, though a cube keeps a shear stress of about 1 GPa, and aged them: it put a vacancy (neutral, and +2) or a proton at each O, or a hydride beside each metal atom, relaxed, undid that and relaxed again, and kept any form that was over 0.04 eV lower with no O–O or metal–metal bond. A wider search can still find lower ones. A sputtered or ALD film isn't made so, and its structure may differ.", "known_errors": "At three sites in r²SCAN with a whole hole, a 3×3×3 mesh in place of the four k-points changed the cross-section by 1% on average, and moved the edge and peaks by at most 0.1 eV, though a faint peak can come or go. No larger cell was tried, and no second code has repeated a spectrum.", "lab_check": "Six measured peaks of crystalline β-Ga₂O₃, In₂O₃ and Mg(OH)₂ were compared with our nearest ones. On the scale that we had fixed beforehand, from the highest peaks of ZnO and MgO, r²SCAN's with a whole hole were 1.0 eV off on average, or 30% of the peaks' spacing, which misses our bar of 15%. That matched different peaks of MgO, so after seeing the spectra we set the scale here on ZnO alone. On it the miss is 0.5 eV (15%) with a whole hole in either functional, which is no fresh test. Half a hole does as well on the oxides, but gives no separate first peak in the hydroxide. The heights weren't checked, and we found no measured spectrum of a film like these or of a defect.", "series": "O K edges: added H atoms in amorphous Ga–Zn oxide (Ga:Zn = 1:1)", "cell": {"name": "cell 3, site 89", "atoms_with_no_defect": "Ga36 Zn36 O90", "side_Å": 12.71, "film's_density_g/cm³": 5.17}, "charge": "+1", "hydrogen_is": "a hydroxyl", "atoms_within_4_Å_of_the_defect_or_described_below,_by_their_numbers_in_this_cell,_xyz_in_Å": "H 162: 0.00 0.00 0.00; O 121: 0.53 0.18 0.82; O 89: -1.09 -0.37 -1.24; Zn 45: 1.84 -1.21 0.18; Ga 1: -0.85 0.17 2.09; Zn 58: -1.72 1.51 -0.78; O 154: 2.16 -0.08 -1.41; Zn 60: 1.31 1.60 -1.54; Ga 14: -2.13 -1.54 -0.28; O 96: -2.18 1.14 1.08; O 142: -1.82 -1.42 1.49; O 83: 0.98 -2.85 -0.17; O 120: -0.27 2.58 -1.63; Zn 36: -1.06 -0.64 -3.20; O 132: -0.42 1.77 3.05; Ga 21: 0.04 -3.28 -1.66; O 135: 3.31 -0.95 1.38; O 151: -0.29 -1.14 3.57; Zn 42: 2.08 -1.30 -2.88; O 108: -1.72 -3.29 -0.90; O 148: 0.20 -2.22 -3.19; O 72: 3.38 1.97 0.46", "O": "atom 121", "is": "a hydroxyl's O", "neighbours_(and_how_many_O_each_metal_has)": "Ga at 1.88 Å (5 O), Zn at 2.02 Å (4 O); H at 0.994 Å", "from_the_defect_Å": 0.99, "in_the_perfect_film": "Ga at 1.83 Å (5 O), Zn at 1.96 Å (4 O), Zn at 1.98 Å (4 O)", "moved_from_there_Å": 0.36, "initial-state_shift_in_r²SCAN_eV": 0.24, "of_which_the_change_from_the_perfect_film_eV": 0.91, "absorption_in_the_perfect_film": {"cross-section_in_Mb_at_every_0.5_eV_from_528_eV": {"r²SCAN, whole hole": "0.00 0.00 0.00 0.00 0.00 0.01 0.04 0.12 0.24 0.40 0.57 0.73 0.84 0.81 0.76 0.83 0.83 0.87 1.05 1.09 0.92 0.72 0.69 0.66 0.57 0.53 0.50 0.46 0.42 0.40 0.37 0.32 0.31 0.33 0.35 0.35 0.36 0.36 0.34 0.33 0.33", "r²SCAN, half a hole": "0.00 0.00 0.00 0.00 0.01 0.03 0.09 0.16 0.25 0.37 0.49 0.65 0.76 0.73 0.75 0.79 0.83 0.98 1.17 1.20 1.02 0.98 1.01 0.91 0.80 0.70 0.64 0.60 0.57 0.54 0.47 0.42 0.42 0.43 0.42 0.43 0.41 0.39 0.37 0.36 0.38", "LAK, whole hole": "0.00 0.00 0.00 0.00 0.00 0.01 0.05 0.14 0.27 0.42 0.59 0.74 0.81 0.75 0.77 0.84 0.79 0.84 1.01 1.02 0.85 0.70 0.68 0.64 0.56 0.51 0.47 0.44 0.41 0.40 0.36 0.31 0.30 0.32 0.34 0.35 0.35 0.34 0.33 0.32 0.33"}, "peaks_in_eV_(and_Mb)": {"r²SCAN, whole hole": "534.1 (0.85), 537.3 (1.11), 546.0 (0.36)", "r²SCAN, half a hole": "537.3 (1.22), 538.9 (1.02)", "LAK, whole hole": "534.0 (0.81), 535.5 (0.84), 537.2 (1.04), 545.9 (0.35)"}, "edge_eV": {"r²SCAN, whole hole": 532.02, "r²SCAN, half a hole": 531.98, "LAK, whole hole": 531.93}, "mean_energy_eV": {"r²SCAN, whole hole": 538.62, "r²SCAN, half a hole": 538.98, "LAK, whole hole": 538.57}}, "absorption_with_the_defect": {"cross-section_in_Mb_at_every_0.5_eV_from_528_eV": {"r²SCAN, whole hole": "0.00 0.00 0.00 0.00 0.00 0.00 0.00 0.00 0.01 0.03 0.10 0.19 0.29 0.43 0.58 0.75 0.86 1.01 1.11 1.12 1.29 1.58 1.56 1.31 1.02 0.84 0.72 0.62 0.52 0.45 0.40 0.35 0.31 0.27 0.25 0.27 0.31 0.32 0.31 0.31 0.33", "r²SCAN, half a hole": "0.00 0.00 0.00 0.00 0.00 0.00 0.00 0.01 0.02 0.06 0.11 0.17 0.23 0.31 0.43 0.52 0.58 0.68 0.75 0.80 0.98 1.24 1.43 1.47 1.45 1.42 1.36 1.23 0.97 0.78 0.66 0.55 0.45 0.38 0.37 0.40 0.40 0.37 0.36 0.36 0.38", "LAK, whole hole": "0.00 0.00 0.00 0.00 0.00 0.00 0.00 0.00 0.01 0.03 0.09 0.18 0.27 0.41 0.56 0.70 0.82 1.02 1.14 1.11 1.23 1.51 1.53 1.29 1.02 0.85 0.75 0.62 0.52 0.45 0.41 0.36 0.31 0.27 0.24 0.25 0.29 0.31 0.30 0.30 0.32"}, "peaks_in_eV_(and_Mb)": {"r²SCAN, whole hole": "538.7 (1.62)", "r²SCAN, half a hole": "539.4 (1.48)", "LAK, whole hole": "538.7 (1.57)"}, "edge_eV": {"r²SCAN, whole hole": 533.83, "r²SCAN, half a hole": 534.12, "LAK, whole hole": 533.91}, "mean_energy_eV": {"r²SCAN, whole hole": 539.43, "r²SCAN, half a hole": 540.27, "LAK, whole hole": 539.46}}, "change_from_the_perfect_film_eV": {"edge": {"r²SCAN, whole hole": 1.8, "r²SCAN, half a hole": 2.14, "LAK, whole hole": 1.97}, "mean energy": {"r²SCAN, whole hole": 0.81, "r²SCAN, half a hole": 1.3, "LAK, whole hole": 0.88}}, "run_times": ["r²SCAN ground state, with core levels and field gradients, in VASP, 2 runs (162 to 163 atoms): 385 to 627 s each on 16 vCPUs (AMD EPYC, Intel Xeon).", "r²SCAN single point with a core hole, and its absorption at that density, in VASP, 2 runs (162 to 163 atoms): 1,194 to 1,619 s each on 16 vCPUs (AMD EPYC, Intel Xeon).", "r²SCAN single point with half a core hole, and its absorption at that density, in VASP, 2 runs (162 to 163 atoms): 1,387 to 1,515 s each on 16 vCPUs (Intel Xeon).", "LAK single point with a core hole, and its absorption at that density, in VASP, 2 runs (162 to 163 atoms): 1,267 to 1,803 s each on 16 vCPUs (AMD EPYC).", "LAK ground state, with core levels and field gradients, in VASP, 2 runs (162 to 163 atoms): 413 to 584 s each on 16 vCPUs (AMD EPYC, Intel Xeon)."]}